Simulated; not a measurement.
{"formula": "La2AgGaS5", "space_group": "Cmc2_1", "property": "effective masses", "method": {"name": "r²SCAN without spin–orbit coupling or phonons, as the bare bands' conductivity masses, averaged over each edge's carriers at 300 K", "program": "The DFT code and BoltzTraP2 26.3.1", "known_error": "We have no test on bands as narrow as its holes', whose masses depend strongly on the functional, and whose real carriers often hop as small polarons, while in our tests the electrons' masses of 12 semiconductors were 8% off HSE06's."}, "notes": ["A carrier's mass is the harmonic mean over directions.", "The distance to the next band is the least at one k-point, among the states within 0.1 eV of the edge.", "Coordinates of k are in the reciprocal axes of the conventional cell.", "The remaining notes are on the crystal's structure and ground state.", "r²SCAN puts Cu's and Ag's filled d levels too high, so such a compound's gap is typically 0.6 to 1.1 eV too narrow, and can close."], "structure": {"cell": {"a": 3.954, "b": 17.635, "c": 11.471}, "sites": [["Ag", "4a", 0, 0.2261, 0], ["La", "4a", 0, 0.1215, 0.34], ["La", "4a", 0, 0.128, 0.7231], ["Ga", "4a", 0, 0.4341, 0.5735], ["S", "4a", 0, 0.0409, 0.9701], ["S", "4a", 0, 0.2916, 0.3473], ["S", "4a", 0, 0.3194, 0.6642], ["S", "4a", 0, 0.3674, 0.0266], ["S", "4a", 0, 0.4982, 0.7475]], "relaxed_in": "r²SCAN", "starting_structure": "a calculated one from the Alexandria database"}, "values": {"electron_mass_mₑ": 0.64, "electron_masses_by_direction_mₑ": {"along a": 0.25, "along c": 1.6, "along b": 9.8}, "electron_density_of_states_mass_mₑ": 1.3, "effective_density_of_conduction_states_at_300_K_per_cm3": 3.7e+19, "conduction_bottom_at": "Γ", "distance_to_the_next_conduction_band_eV": 0.15, "hole_mass_mₑ": 3.0, "hole_masses_by_direction_mₑ": {"along c": 2.4, "along b": 3.4, "along a": 3.6}, "hole_density_of_states_mass_mₑ": 7.7, "effective_density_of_valence_states_at_300_K_per_cm3": 5.4e+20, "valence_top_at": "near k = (0, 1, 0.44)", "distance_to_the_next_valence_band_eV": 0.0}, "ground_state": {"method": "r²SCAN", "program": "dft", "energy_above_hull_meV_per_atom": 42, "magnetic_order": "none"}, "run_times": {"this_property": ["r²SCAN single point with band energies, 6 runs (18 atoms, 24 k-points): from 17 s (bands at 34 k-points) to 89 s (bands at 320 k-points) on 16 vCPUs (AMD EPYC), summing to 6.2 min.", "BoltzTraP2, band interpolation and Boltzmann transport (18 atoms, 8 bands, 648 irreducible k-points): 18 s on 4 vCPUs (AMD EPYC).", "Together these used 1.7 vCPU-hours."]}}